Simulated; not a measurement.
{"formula": "Sr8InGa2", "space_group": "C2/m", "property": "relaxed structure and formation energy", "method": {"name": "r²SCAN", "program": "dft", "known_error": "On alloys and other crystals with few anions or none in our tests, it missed measured formation enthalpies by 0.05 eV per atom and volumes by 1.5% on average. Its competing phases and elements may have used any of our builds. Put on one zero, their energies agreed within 0.13 meV per atom in nine of ten, but about one magnetic run in fifty ended in another state."}, "notes": ["A learned potential took the relaxation's first steps, and DFT finished it. No distortion of lower symmetry was looked for, except any that an order of spins or orbitals brings, so the crystal may be unstable against one.", "The hull is built from a list of measured and predicted phases of these elements, in the same method. Most of those were relaxed by a learned potential and then loosely by DFT, which in a few left the potential's cell as it was.", "The states at the Fermi level are averaged over about 0.1 eV.", "A label such as Sr1 counts that element's sites, in the structure's order.", "The formation energy is relative to fcc Sr (ferromagnetic in r²SCAN, unlike the real metal; the moments lower that metal by about 8 meV per Sr atom), tetragonal In and α-Ga.", "Our list of phases has no other structure of this formula, so none was compared."], "caution": "Some of these results are doubtful; see the notes after them.", "structure": {"cell": {"a": 20.138, "b": 5.698, "c": 8.022, "beta": 109.66}, "sites": [["Sr", "4i", 0.0983, 0, 0.4563], ["Sr", "4i", 0.1727, 0, 0.9649], ["Sr", "4i", 0.2999, 0, 0.6863], ["Sr", "4i", 0.4665, 0, 0.2108], ["In", "2a", 0, 0, 0], ["Ga", "4i", 0.3178, 0, 0.3019]], "relaxed_in": "r²SCAN", "before_relaxation": {"source": "a calculated one from the Alexandria database", "space_group": "C2/m", "cell": {"a": 20.061, "b": 5.742, "c": 8.082, "beta": 110.02}, "sites": [["Sr", "4i", 0.0983, 0, 0.4588], ["Sr", "4i", 0.1731, 0, 0.9646], ["Sr", "4i", 0.3021, 0, 0.6891], ["Sr", "4i", 0.4674, 0, 0.2131], ["In", "2a", 0, 0, 0], ["Ga", "4i", 0.3185, 0, 0.3045]]}}, "values": {"formation_energy_eV_per_atom": -0.298, "energy_above_hull_meV_per_atom": 14, "cohesive_energy_eV_per_atom": 2.34, "band_gap_eV": 0.0, "states_at_fermi_level_per_eV_per_atom": 0.32, "unenhanced_sommerfeld_coefficient_mJ_per_K2_per_mol_of_atoms": 0.76, "density_g_per_cm3": 3.66, "volume_Å3_per_atom": 39.4, "magnetic_order": "ferromagnetic", "kind_of_order_is_decided_in_this_method": true, "net_moment_μB_per_formula_unit": 0.98, "dimensions_of_bonding": 3, "is_polar": false, "nearest_neighbours_Å": {"Sr–Ga": 3.22, "Sr–In": 3.49}, "neighbours": {"Sr1": "1 In at 3.53 Å, 2 Ga at 3.54 Å and 9 Sr at 3.84 to 4.39 Å", "Sr2": "3 Ga (1 at 3.25 and 2 at 3.61 Å), 1 In at 3.58 Å and 6 Sr at 3.84 to 3.93 Å", "Sr3": "3 Ga (1 at 3.22 and 2 at 3.73 Å) and 8 Sr at 3.85 to 4.13 Å", "Sr4": "1 Ga at 3.31 Å, 2 In at 3.49 Å and 10 Sr at 3.91 to 4.49 Å", "In": "8 Sr (4 at 3.49, 2 at 3.53 and 2 at 3.58 Å) [cube]", "Ga": "9 Sr at 3.22 to 3.73 Å"}, "lowest_mixture_of_other_formulas": [{"formula": "Sr8Ga7", "space_group": "P2_13", "share_of_atoms": 0.39, "formation_energy_eV_per_atom": -0.481, "structure_is_from": "the Materials Project"}, {"formula": "Sr28In11", "space_group": "Imm2", "share_of_atoms": 0.322, "formation_energy_eV_per_atom": -0.388, "structure_is_from": "the Materials Project"}, {"formula": "Sr", "share_of_atoms": 0.288}], "energy_above_that_mixture_meV_per_atom": 14}, "notes_on_the_results": {"notes": ["DFT often gives a metal weak moments that the real one lacks, so this one's may not be real."]}, "run_times": {"relaxation_and_ground_state": ["The learned potential PET-MAD, first guess at the structure, which DFT may not use (11 atoms): 10 s on 4 vCPUs (Intel Xeon).", "r²SCAN single point, 2 runs (11 atoms): 13 s (72 k-points, light settings) and 15 s (24 k-points, spin-polarised) on 4 vCPUs (AMD EPYC).", "r²SCAN single point, 9 runs (spin-polarised, light settings): from 15 s (11 atoms, 72 k-points) to 1.9 min (44 atoms, 36 k-points) on 16 vCPUs (AMD EPYC), summing to 4.9 min.", "r²SCAN relaxation, 5 runs (spin-polarised): from 51 s (11 atoms, 240 k-points, 3 steps) to 94 s (22 atoms, 60 k-points, 6 steps) on 16 vCPUs, summing to 6.0 min.", "r²SCAN single point with band energies, 2 runs (11 atoms, 240 k-points, spin-polarised): 42 s (bands at 10 k-points) and 51 s (bands at 146 k-points) on 16 vCPUs (AMD EPYC).", "Together these used 3.4 vCPU-hours."]}}